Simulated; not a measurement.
{"series": "A molecule breaks one of a surface atom's bonds (the proton's relay: none; the surface: Si(100)-(2×1), with one H on each dimer atom; the site: 1; the bond: to *Si (a back bond); the atom's end groups: Cl₃; the atom's bonds to the solid: 1; the earlier steps: 2 × HCl)", "what_changes": "the etchant", "about": "These values are gathered from the members' own records, and the series may have further members that aren't given here. A pair of members is compared in the methods that have both. The methods disagree on it if two put it in opposite orders, each by more than any stated margin, and it's otherwise too close to tell if one is within that margin. Signs are counted likewise. A percentage is null where the mean size is within the margin. Agreement between methods doesn't show that they're right.", "quantities": [{"quantity": "the adsorption energy, in eV", "methods_and_checks": ["Plane-wave PAW DFT on slabs in the DFT code, with no zero-point terms. A learned potential proposed the structures, r²SCAN+rVV10 converged them, and any other method is a single point on those. Where 17 saddles from the same search were set against experiments, mostly for small molecules on silicon and metals, r²SCAN+rVV10's energy from the gas was off by 0.38 eV on average (70% of their mean size), and too low in 16. Against seven measured activation energies of eliminations from silanes, halodisilanes and germanes in the gas, r²SCAN+rVV10 with zero-point terms was off by 0.18 eV on average (8%), and missed our mark on the changes between like reactions (0.28 eV off, or about 100% of their mean size). On those molecules ωB97M-V (7%) and CCSD(T) (5%) met our marks. The highest step of one atom's removal didn't predict the measured activation energies of eight whole etches of Si and SiO₂, and missed our mark. Three of those, all by halogens or their atoms, had a stage for which no path to a stable product was found, and the other five were off by 0.8 eV on average (about 80%). RPBE has no dispersion term, so can put a state that dispersion binds, as it does a large adsorbed molecule, far too high. The methods' agreement is therefore also counted without it."], "members": [{"member": "Cl₂", "note": "Its own record lists a doubt. A search for the etchant's first reaction there has a record of its own. Earlier steps left its group in a pit, and the value includes the relief of any strain there. In its product one of the etchant's halogens bridges two atoms.", "r²SCAN+rVV10": -0.27, "HSE06-D3(BJ)": -0.29, "rev-vdW-DF2": -0.27, "RPBE": 0.17, "ωB97M-V": -0.24}, {"member": "HCl", "note": "Its own record lists a doubt. Earlier steps left its group in a pit, and the value includes the relief of any strain there.", "r²SCAN+rVV10": -0.17, "HSE06-D3(BJ)": -0.2, "rev-vdW-DF2": -0.17, "RPBE": 0.07, "ωB97M-V": -0.17}], "agreement": {"margin": 0.03, "all methods but RPBE": {"on_each_member's_sign": {"agree": 2, "disagree": 0}, "on_each_pair's_order": {"agree": 1, "disagree": 0}}, "all methods": {"on_each_member's_sign": {"agree": 0, "disagree": 2}, "on_each_pair's_order": {"agree": 0, "disagree": 1}}, "HSE06-D3(BJ) against r²SCAN+rVV10": {"on_each_member's_sign": {"agree": 2, "disagree": 0}, "on_each_pair's_order": {"agree": 1, "disagree": 0}, "mean_difference": -0.025, "mean_absolute_difference_as_percent_of_the_mean_size": 11.4, "mean_absolute_difference_in_changes_between_members_as_percent_of_their_mean_size": 10.0}, "rev-vdW-DF2 against r²SCAN+rVV10": {"on_each_member's_sign": {"agree": 2, "disagree": 0}, "on_each_pair's_order": {"agree": 1, "disagree": 0}, "mean_difference": 0.0, "mean_absolute_difference_as_percent_of_the_mean_size": 0.0, "mean_absolute_difference_in_changes_between_members_as_percent_of_their_mean_size": 0.0}, "ωB97M-V against r²SCAN+rVV10": {"on_each_member's_sign": {"agree": 2, "disagree": 0}, "on_each_pair's_order": {"agree": 1, "disagree": 0}, "mean_difference": 0.015, "mean_absolute_difference_as_percent_of_the_mean_size": 6.8, "mean_absolute_difference_in_changes_between_members_as_percent_of_their_mean_size": 30.0}, "RPBE against r²SCAN+rVV10": {"on_each_member's_sign": {"agree": 0, "disagree": 2}, "on_each_pair's_order": {"agree": 0, "disagree": 1}, "mean_difference": 0.34, "mean_absolute_difference_as_percent_of_the_mean_size": 154.5, "mean_absolute_difference_in_changes_between_members_as_percent_of_their_mean_size": 200.0}}}, {"quantity": "the reaction energy, in eV", "methods_and_checks": ["Plane-wave PAW DFT on slabs in the DFT code, with no zero-point terms. A learned potential proposed the structures, r²SCAN+rVV10 converged them, and any other method is a single point on those. Where 17 saddles from the same search were set against experiments, mostly for small molecules on silicon and metals, r²SCAN+rVV10's energy from the gas was off by 0.38 eV on average (70% of their mean size), and too low in 16. Against seven measured activation energies of eliminations from silanes, halodisilanes and germanes in the gas, r²SCAN+rVV10 with zero-point terms was off by 0.18 eV on average (8%), and missed our mark on the changes between like reactions (0.28 eV off, or about 100% of their mean size). On those molecules ωB97M-V (7%) and CCSD(T) (5%) met our marks. The highest step of one atom's removal didn't predict the measured activation energies of eight whole etches of Si and SiO₂, and missed our mark. Three of those, all by halogens or their atoms, had a stage for which no path to a stable product was found, and the other five were off by 0.8 eV on average (about 80%). RPBE has no dispersion term, so can put a state that dispersion binds, as it does a large adsorbed molecule, far too high. The methods' agreement is therefore also counted without it."], "members": [{"member": "Cl₂", "note": "Its own record lists a doubt. A search for the etchant's first reaction there has a record of its own. Earlier steps left its group in a pit, and the value includes the relief of any strain there. It's to the lowest product found.", "r²SCAN+rVV10": -3.4, "HSE06-D3(BJ)": -3.06, "rev-vdW-DF2": -3.08, "RPBE": -3.76, "ωB97M-V": -3.26}, {"member": "HCl", "note": "Its own record lists a doubt. Earlier steps left its group in a pit, and the value includes the relief of any strain there.", "r²SCAN+rVV10": -0.98, "HSE06-D3(BJ)": -0.65, "rev-vdW-DF2": -0.83, "RPBE": -1.73, "ωB97M-V": -0.85}], "agreement": {"margin": 0.03, "all methods but RPBE": {"on_each_member's_sign": {"agree": 2, "disagree": 0}, "on_each_pair's_order": {"agree": 1, "disagree": 0}}, "all methods": {"on_each_member's_sign": {"agree": 2, "disagree": 0}, "on_each_pair's_order": {"agree": 1, "disagree": 0}}, "HSE06-D3(BJ) against r²SCAN+rVV10": {"on_each_member's_sign": {"agree": 2, "disagree": 0}, "on_each_pair's_order": {"agree": 1, "disagree": 0}, "mean_difference": 0.335, "mean_absolute_difference_as_percent_of_the_mean_size": 15.3, "mean_absolute_difference_in_changes_between_members_as_percent_of_their_mean_size": 0.4}, "rev-vdW-DF2 against r²SCAN+rVV10": {"on_each_member's_sign": {"agree": 2, "disagree": 0}, "on_each_pair's_order": {"agree": 1, "disagree": 0}, "mean_difference": 0.235, "mean_absolute_difference_as_percent_of_the_mean_size": 10.7, "mean_absolute_difference_in_changes_between_members_as_percent_of_their_mean_size": 7.0}, "ωB97M-V against r²SCAN+rVV10": {"on_each_member's_sign": {"agree": 2, "disagree": 0}, "on_each_pair's_order": {"agree": 1, "disagree": 0}, "mean_difference": 0.135, "mean_absolute_difference_as_percent_of_the_mean_size": 6.2, "mean_absolute_difference_in_changes_between_members_as_percent_of_their_mean_size": 0.4}, "RPBE against r²SCAN+rVV10": {"on_each_member's_sign": {"agree": 2, "disagree": 0}, "on_each_pair's_order": {"agree": 1, "disagree": 0}, "mean_difference": -0.555, "mean_absolute_difference_as_percent_of_the_mean_size": 25.3, "mean_absolute_difference_in_changes_between_members_as_percent_of_their_mean_size": 16.1}}}]}